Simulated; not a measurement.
{"formula": "AlN", "space_group": "P6_3mc", "property": "the elastic constants, and the bulk, shear and Young's moduli", "method": {"name": "small strains, starting from the crystal as relaxed in PBE", "program": "our DFT code", "run_in": "PBE", "as_run": ["Our DFT code strained the relaxed crystal, in PBE."], "in_general": "The cell is strained slightly along each independent direction, its atoms are relaxed, and the elastic constants are read from the stresses, in the ground state's own method and magnetic order. The moduli are Hill's means for a dense polycrystal at 0 K. They say how a perfect crystal gives at first, and nothing of when it yields or breaks. Our DFT code, VASP or ABINIT gives the forces and stresses, and our own scripts fit the constants to them. Outside our DFT code they also relax the atoms, and they correct VASP's stress for its cutoff."}, "notes": ["Our DFT code strained the relaxed crystal, in PBE."], "values": {"bulk_modulus_in_GPa": 193, "shear_modulus_in_GPa": 120, "Young's_modulus_in_GPa": 299}, "structure": {"cell": {"a": 3.13, "c": 5.018}, "sites": [["Al", "2b", "1/3", "2/3", 0], ["N", "2b", "1/3", "2/3", 0.3815]], "relaxed_in": "PBE", "starting_structure": "a measured one from the Crystallography Open Database"}, "notes_on_the_results": {"notes": ["Elastic constants in GPa (atoms relaxed under strains of about 1%, x along a and y in the plane of a and b): C₁₁ = 373, C₁₂ = 127, C₁₃ = 97.8, C₃₃ = 352, C₄₄ = 111.", "A polycrystal, by Hill's mean: bulk modulus 193 GPa, shear modulus 120 GPa, Young's modulus 299 GPa, Poisson's ratio 0.24."]}, "run_times": {"this_calculation": ["Our DFT code, PBE relaxation in a fixed cell for the elastic constants, 4 runs (4 atoms, 486 k-points): from 3 s to 23 s (both of those: 4 steps) on 4 vCPUs (Intel Xeon), summing to 39 s."]}}